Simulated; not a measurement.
{"formula": "La2CuSi3", "space_group": "Imm2", "property": "electric field gradients and quadrupole couplings", "method": {"name": "r²SCAN", "program": "dft", "known_error": "In our tests on 74 crystals, none a known magnet or with a U, 83 quadrupole couplings lay typically 10% from the measured ones, but small ones can be far off, and in four salts with nearly degenerate d orbitals Fe's Mössbauer splittings were mostly 1.6 to 3 times too large."}, "notes": ["The gradients are for atoms at rest. Vzz is the tensor's principal value of largest size. A coupling is the size of eQVzz/h, for the isotope's tabulated quadrupole moment Q (Stone, IAEA, INDC(NDS)-0833, 2021). A site's number counts its element's sites in the structure's order.", "The gradients are those of the magnetic state, whose order, uneven filling of the orbitals or slight distortion can give a site a gradient or an asymmetry that the structure's symmetry forbids. Where it makes a site's atoms differ, the largest is given. An NQR line leaves out the hyperfine field of that order, which would split it."], "caution": "Some of these results are doubtful; see the notes after them.", "values": {"sites": {"La1": {"Vzz_1e21_V_per_m2": 2.84, "asymmetry": 0.01, "isotope": "139La", "quadrupole_coupling_size_MHz": 14.1, "highest_NQR_line_MHz": 3.03}, "La2": {"Vzz_1e21_V_per_m2": 0.4, "asymmetry": 0.58, "isotope": "139La", "quadrupole_coupling_size_MHz": 2.0, "highest_NQR_line_MHz": 0.414}, "Cu": {"Vzz_1e21_V_per_m2": 4.05, "asymmetry": 0.3, "Vzz_axis": "along a", "isotope": "63Cu", "quadrupole_coupling_size_MHz": 21.6, "highest_NQR_line_MHz": 10.9}, "Si1": {"Vzz_1e21_V_per_m2": 3.51, "asymmetry": 0.11}, "Si2": {"Vzz_1e21_V_per_m2": 2.82, "asymmetry": 0.66}, "Si3": {"Vzz_1e21_V_per_m2": -2.84, "asymmetry": 0.92}}}, "structure": {"cell": {"a": 4.214, "b": 4.295, "c": 14.147}, "sites": [["La", "2a", 0, 0, 0], ["La", "2b", 0, 0.5, 0.2538], ["Cu", "2a", 0, 0, 0.5878], ["Si", "2a", 0, 0, 0.4217], ["Si", "2b", 0, 0.5, 0.6663], ["Si", "2b", 0, 0.5, 0.8342]], "relaxed_in": "r²SCAN", "starting_structure": "a guess, made by putting other elements into another crystal's structure, and relaxing or resizing it with learned potentials"}, "ground_state": {"method": "r²SCAN", "program": "dft", "energy_above_hull_meV_per_atom": 49, "magnetic_order": "ferromagnetic", "kind_of_order_is_decided_in_this_method": false}, "notes_on_the_results": {"notes": ["By Löwdin's projections, Cu's d orbitals hold 9.69 electrons, and dxy + dx²−y² − (dxz + dyz)/2 − dz² is −0.05, with z along the axis of Vzz. These counts move charge from anions to cations, so they compare only between sites with like neighbours, and to about 0.03 electron. A positive imbalance makes Vzz more positive, but uneven p orbitals, which aren't counted, often outweigh it.", "At La1, La2, Si1, Si2 and Si3, a coarser mesh of k-points may change the gradient by up to a quarter, or by 0.04 × 10²¹ V/m² where it is small.", "Where the asymmetry is near 1, Vzz's sign and axis say little.", "The remaining notes are on the crystal's structure and ground state.", "The crystal lies 49 meV per atom above another structure of this formula, one from Alexandria in space group Fmmm.", "The magnetic order is undecided, since the lowest states are too close to rank with confidence. DFT often gives a metal weak moments that the real one lacks, so this one's may not be real."]}, "run_times": {"this_property": ["r²SCAN single point with electric field gradients, 2 runs (6 atoms, spin-polarised): 1.8 min (1,728 k-points) and 1.9 min (3,087 k-points) on 16 vCPUs (Intel Xeon).", "r²SCAN single point (6 atoms, 768 k-points, spin-polarised): 55 s on 16 vCPUs (Intel Xeon).", "Together these used 75 vCPU-minutes."]}}